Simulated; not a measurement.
{"formula": "LaRhSi", "space_group": "P2_13", "property": "electric field gradients and quadrupole couplings", "method": {"name": "r²SCAN", "program": "dft", "known_error": "In our tests on 74 crystals, 83 quadrupole couplings of various elements lay typically 10% from the measured ones, and within 25% four times in five, though small ones can be far off."}, "notes": ["The gradients are for atoms at rest. Vzz is the tensor's principal value of largest size. A coupling is the size of eQVzz/h, for the isotope's tabulated quadrupole moment Q (Stone, IAEA, INDC(NDS)-0833, 2021)."], "caution": "Some of these results are doubtful; see the notes after them.", "structure": {"cell": {"a": 6.392}, "sites": [["La", "4a", 0.1113, 0.1113, 0.1113], ["Rh", "4a", 0.8281, 0.8281, 0.8281], ["Si", "4a", 0.4099, 0.4099, 0.4099]], "relaxed_in": "r²SCAN", "starting_structure": "a calculated one from the Materials Project"}, "values": {"sites": {"La": {"Vzz_1e21_V_per_m2": -0.79, "asymmetry": 0.0, "Vzz_axis": "along ⟨111⟩ (along its bonds to Rh and Si)", "isotope": "139La", "quadrupole_coupling_size_MHz": 3.95, "highest_NQR_line_MHz": 0.847}, "Rh": {"Vzz_1e21_V_per_m2": 11.4, "asymmetry": 0.0}, "Si": {"Vzz_1e21_V_per_m2": 4.04, "asymmetry": 0.0}}}, "ground_state": {"method": "r²SCAN", "program": "dft", "energy_above_hull_meV_per_atom": 0, "magnetic_order": "none"}, "notes_on_the_results": {"notes": ["At Rh and Si, a coarser mesh of k-points may change the gradient by up to a quarter, or by 0.04 × 10²¹ V/m² where it is small."]}, "run_times": {"this_property": ["r²SCAN single point with electric field gradients, 2 runs (12 atoms): 17 s (432 k-points) and 24 s (686 k-points) on 4 vCPUs (AMD EPYC)."]}}